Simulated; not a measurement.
{"material": "amorphous Si₇₈C₂₂ at 2.225 g/cm³", "family": "covalent amorphous films", "design": {"base": "Si", "second": "C", "second_percent": 22, "third": null, "third_percent": 0, "fourth": null, "fourth_percent": 0, "packing": 92}, "nominal_atomic_percent": {"C": 22.0, "Si": 78.0}, "method": "One cell of this glass, which learned potentials quenched from the melt and DFT then relaxed. One cell's values scatter about the glass's. Springs hindered gas molecules from forming while it was hot, and where there is Si they also hinder any O from bonding to C or H. The density is an input. So fast a quench leaves far more dangling bonds than a real film has, and the composition may really crystallise or unmix. VASP then calculated the cells in r²SCAN+rVV10 at one k-point, without spin. A cell counts as relaxed if no force is over 0.15 eV/Å. A learned potential proposes how the ions follow a strain or a field, and directions in which it slides are pinned. That can leave one cell's modulus a fifth too high. The moduli are Voigt's averages, an upper bound. Neighbours are counted within 0.4 Å of the sum of their covalent radii but not across four-membered rings, and their means are over the atoms other than hydrogen. The mean bond length averages each kind of bond's median, and leaves out bonds to hydrogen. The formation energy is from the elements' crystals and molecules, whose runs had their own cutoff and k-meshes, with no correction. The electrons' responses are plain r²SCAN's. The spectrum is of independent electrons on a finer mesh, with the empty bands raised by HSE06's shift. The index is at 633 nm, from ε∞ in a finite field, with that spectrum's dispersion. A defect's absorption can pull a cell's index below √ε∞.", "check_against_measurements": {"summary": "Against measurements on deposited films, at their measured densities, this method's mean error, and its root-mean-square error in a change, were: Young's modulus 15% high and 31% (9 cases, and 4 with no value); index 31% high and 76% (10 cases, and 7 with no value); dielectric constant κ 4% low and 23% (13 cases, and 1 with no value). Over amorphous materials of all sorts, they were 1% high and 2% for 50 bond lengths, and 1% high and 13% for 53 coordination numbers. The index did no better than predicting no change. No formation energy or thermal conductivity was compared.", "properties": {"Young's modulus": {"bar": "missed, with an error in a change of 31%, against a bar of 22% and 143% for predicting no change", "least_change_taken_as_resolved": "37%"}, "dielectric constant κ": {"bar": "missed, with an error in a change of 23%, against a bar of 15% and 40% for predicting no change", "least_change_taken_as_resolved": "27%"}, "mean bond length": {"bar": "missed, with an error in a change of 2.7% among films, against a bar of 2% and 22% for predicting no change", "least_change_taken_as_resolved": "4%"}, "mean coordination number": {"bar": "missed, with an error in a change of 13% (15% among films), against a bar of 10% and 69% for predicting no change", "least_change_taken_as_resolved": "17%"}}, "failed": {"refractive index": "an error in a change of 76%, against a bar of 3.5% and 18% for predicting no change"}}, "atoms_in_the_cell": {"C": 22, "Si": 78}, "density_g_per_cm3": 2.225, "youngs_modulus_gpa": 133.815, "mean_coordination": 3.92, "mean_bond_length_angstrom": 2.191, "formation_energy_ev_per_atom": 0.26, "pressure_gpa": -6.309, "bulk_modulus_gpa": 68.465, "shear_modulus_gpa": 56.979, "electronic_dielectric_constant": 11.665, "hse06_gap_between_levels_at_gamma_ev": 0.907, "failures": [], "structure_from_the_learned_potential": {"cubic_cell_side_angstrom": 12.236, "positions_angstrom": {"C": [[10.705, 2.706, 0.502], [0.489, 0.924, 2.327], [3.32, 12.042, 0.722], [9.64, 1.375, 2.926], [6.671, 1.396, 3.194], [11.656, 2.092, 5.162], [0.747, 12.219, 11.437], [8.116, 3.792, 1.687], [8.204, 10.138, 11.584], [10.914, 11.112, 3.977], [8.118, 0.994, 0.327], [11.066, 10.005, 10.344], [8.368, 3.43, 10.766], [8.118, 10.954, 2.416], [1.028, 10.341, 1.907], [10.685, 4.303, 3.197], [8.242, 0.053, 5.293], [10.578, 11.59, 0.831], [8.48, 3.305, 4.878], [10.234, 0.842, 10.228], [5.965, 2.067, 6.248], [10.624, 6.146, 0.87]], "Si": [[3.008, 0.406, 6.699], [8.781, 0.373, 9.081], [0.957, 7.359, 8.045], [10.179, 7.731, 2.176], [2.315, 9.0, 1.429], [4.961, 8.88, 11.081], [0.245, 9.516, 9.302], [8.702, 11.449, 0.675], [0.62, 3.666, 5.436], [8.058, 1.909, 2.011], [11.964, 5.431, 7.011], [9.292, 4.886, 9.952], [3.079, 6.136, 8.813], [8.773, 4.389, 6.443], [9.429, 12.114, 6.768], [5.366, 0.263, 6.613], [11.387, 10.272, 2.216], [4.104, 1.381, 12.175], [2.431, 10.353, 3.328], [5.709, 9.001, 8.763], [1.8, 10.961, 10.397], [4.189, 5.284, 1.885], [2.656, 2.796, 6.414], [1.382, 11.992, 1.025], [7.946, 9.028, 2.437], [7.115, 3.722, 12.23], [10.536, 3.921, 8.185], [5.426, 5.037, 4.026], [3.822, 6.724, 11.074], [10.7, 10.243, 5.763], [0.982, 1.755, 10.686], [6.424, 11.714, 2.972], [7.576, 10.803, 9.9], [5.488, 11.334, 8.737], [0.224, 3.308, 0.086], [0.326, 4.448, 3.137], [9.8, 5.93, 3.746], [4.642, 2.968, 5.154], [11.027, 1.535, 6.84], [9.973, 4.237, 1.458], [0.254, 5.601, 0.972], [9.089, 8.526, 6.275], [1.644, 11.192, 5.436], [6.681, 11.115, 5.198], [9.436, 2.03, 11.511], [4.769, 7.177, 7.578], [4.076, 11.833, 2.453], [6.443, 1.515, 11.739], [7.375, 1.763, 4.996], [5.575, 5.494, 12.204], [7.279, 2.263, 9.618], [7.774, 4.562, 3.447], [3.594, 3.683, 8.44], [3.597, 2.981, 1.617], [5.916, 3.199, 7.822], [10.946, 1.111, 1.615], [7.402, 6.799, 11.604], [10.033, 6.345, 5.998], [9.762, 6.619, 11.514], [3.364, 10.337, 12.022], [3.276, 12.129, 8.998], [7.653, 6.439, 9.229], [4.786, 1.754, 3.193], [5.81, 6.836, 5.54], [0.47, 9.606, 6.866], [9.236, 11.931, 3.686], [6.971, 8.918, 0.148], [0.055, 0.352, 4.173], [9.598, 9.04, 10.693], [6.75, 5.376, 7.329], [11.462, 1.834, 9.126], [3.186, 1.976, 10.062], [10.14, 2.752, 4.121], [1.295, 2.619, 2.057], [11.205, 11.626, 11.232], [2.395, 6.693, 0.815], [8.196, 8.678, 8.57], [7.209, 8.725, 4.828]]}}, "structure_relaxed_by_dft": {"cubic_cell_side_angstrom": 12.236, "positions_angstrom": {"C": [[10.711, 2.697, 0.506], [0.498, 0.934, 2.324], [3.326, 12.047, 0.716], [9.644, 1.364, 2.931], [6.681, 1.399, 3.194], [11.667, 2.103, 5.168], [0.743, 0.012, 11.434], [8.113, 3.797, 1.69], [8.224, 10.115, 11.602], [10.911, 11.104, 3.984], [8.123, 0.987, 0.331], [11.098, 9.998, 10.372], [8.365, 3.424, 10.747], [8.105, 10.941, 2.419], [1.023, 10.358, 1.895], [10.702, 4.28, 3.195], [8.227, 0.027, 5.295], [10.581, 11.583, 0.848], [8.5, 3.285, 4.89], [10.227, 0.832, 10.235], [5.96, 2.053, 6.245], [10.64, 6.158, 0.883]], "Si": [[3.006, 0.406, 6.687], [8.779, 0.326, 9.076], [1.025, 7.303, 8.081], [10.141, 7.696, 2.18], [2.298, 8.997, 1.431], [4.971, 8.902, 11.074], [0.262, 9.542, 9.292], [8.707, 11.443, 0.682], [0.652, 3.685, 5.442], [8.068, 1.902, 2.014], [11.994, 5.407, 7.034], [9.282, 4.899, 9.939], [3.185, 6.188, 8.753], [8.809, 4.358, 6.467], [9.419, 12.097, 6.768], [5.367, 0.241, 6.625], [11.383, 10.286, 2.208], [4.106, 1.383, 12.161], [2.438, 10.339, 3.318], [5.601, 9.073, 8.691], [1.794, 10.98, 10.394], [4.228, 5.301, 1.899], [2.679, 2.801, 6.416], [1.376, 12.004, 1.015], [7.932, 9.0, 2.454], [7.105, 3.725, 12.224], [10.557, 3.906, 8.211], [5.436, 5.072, 4.083], [3.836, 6.733, 11.045], [10.708, 10.227, 5.775], [0.989, 1.779, 10.682], [6.418, 11.711, 2.973], [7.569, 10.733, 9.904], [5.473, 11.401, 8.793], [0.225, 3.319, 0.07], [0.353, 4.438, 3.159], [9.808, 5.92, 3.761], [4.644, 2.971, 5.136], [11.043, 1.503, 6.827], [9.976, 4.213, 1.467], [0.279, 5.598, 0.988], [9.084, 8.504, 6.299], [1.639, 11.192, 5.423], [6.656, 11.085, 5.203], [9.438, 2.028, 11.507], [4.229, 7.756, 7.269], [4.086, 11.833, 2.454], [6.445, 1.521, 11.745], [7.38, 1.751, 4.999], [5.567, 5.483, 12.17], [7.279, 2.227, 9.603], [7.772, 4.553, 3.478], [3.612, 3.712, 8.444], [3.625, 2.989, 1.604], [5.913, 3.178, 7.825], [10.947, 1.102, 1.621], [7.417, 6.763, 11.592], [10.064, 6.317, 6.01], [9.789, 6.604, 11.508], [3.354, 10.328, 12.015], [3.253, 12.169, 9.002], [7.619, 6.427, 9.205], [4.796, 1.761, 3.181], [5.784, 6.805, 5.719], [0.504, 9.583, 6.874], [9.23, 11.921, 3.687], [6.977, 8.877, 0.143], [0.062, 0.337, 4.163], [9.62, 9.02, 10.689], [6.821, 5.293, 7.31], [11.462, 1.822, 9.118], [3.188, 2.015, 10.057], [10.141, 2.737, 4.117], [1.308, 2.63, 2.042], [11.203, 11.63, 11.247], [2.431, 6.683, 0.815], [8.182, 8.656, 8.6], [7.177, 8.683, 4.878]]}}, "run_times": ["melt and quenches on learned NEPs in LAMMPS, and an anneal on PET-MAD-S 1.6, 6 runs (100 atoms): 4,617 to 9,111 s each on 4 vCPUs (AMD EPYC).", "r²SCAN+rVV10 relaxation in VASP, 6 runs (100 atoms): 355 to 2,407 s each on 16 vCPUs (AMD EPYC, Intel Xeon).", "r²SCAN response to a field in VASP, 2 runs (100 atoms): 1,469 to 3,451 s each on 16 vCPUs (AMD EPYC).", "r²SCAN+rVV10 force constants in VASP, 2 runs (100 atoms): 577 to 925 s each on 16 vCPUs (AMD EPYC, Intel Xeon).", "r²SCAN+rVV10 elastic constants in VASP, 6 runs (100 atoms): 899 to 2,067 s each on 16 vCPUs (AMD EPYC, Intel Xeon).", "HSE06 levels in VASP, 4 runs (100 atoms): 111 to 392 s each on 16 vCPUs (AMD EPYC, Intel Xeon).", "r²SCAN optical spectrum in VASP, 4 runs (100 atoms): 552 to 869 s each on 16 vCPUs (AMD EPYC, Intel Xeon).", "r²SCAN response to a field in VASP, with no result, 2 runs: 86 to 92 s each on 16 vCPUs (AMD EPYC)."]}